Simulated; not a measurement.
{"formula": "Cr3Ti(PO4)6", "space_group": "P1", "property": "Bader charges", "method": {"name": "r²SCAN+U (U = 1 eV on Cr and 1.4 eV on Ti), with Bader's analysis of the density", "program": "our DFT code", "known_error": "In our tests on over 100 crystals, our DFT code's and VASP's mean charges of an element differed by 0.01 e in the median, and by about 0.3 e at most, in perchlorates, where our DFT code's match a calculation with all the electrons."}, "notes": ["Sites are numbered by element in the order of the structure's list, and are given only where an element's atoms differ by 0.05 e or more.", "A Bader charge is not an oxidation state: in a salt it's usually smaller, and in an alloy it also counts how the atoms share the space.", "Our own script averages the atoms' charges, and gives any maximum of the density on a bond between two like atoms of a non-metal or metalloid to those atoms.", "The remaining notes are on the crystal's structure and ground state.", "r²SCAN+U can choose the wrong magnetic order, or give one to a crystal that really has none.", "With a U, an order of the d orbitals can distort a crystal far more than it really does."], "caution": "The crystal's structure or ground state is in some doubt; see the notes after the results.", "values": {"mean_charges_e": {"Cr": 2.28, "Ti": 2.52, "P": 3.91, "O": -1.37}, "charges_of_unlike_sites_e": {"Cr1": 2.3, "Cr2": 2.23, "Cr3": 2.3, "O1": -1.37, "O2": -1.31, "O3": -1.4, "O4": -1.4, "O5": -1.28, "O6": -1.38, "O7": -1.43, "O8": -1.36, "O9": -1.44, "O10": -1.43, "O11": -1.41, "O12": -1.34, "O13": -1.37, "O14": -1.23, "O15": -1.44, "O16": -1.36, "O17": -1.43, "O18": -1.44, "O19": -1.34, "O20": -1.34, "O21": -1.37, "O22": -1.34, "O23": -1.33, "O24": -1.28}, "mean_basin_volumes_Å3": {"Cr": 6.4, "Ti": 6.7, "P": 2.7, "O": 15.3}}, "structure": {"cell": {"a": 8.248, "b": 8.262, "c": 8.586, "alpha": 118.35, "beta": 90.34, "gamma": 119.78}, "sites": [["Cr", "1a", 0, 0, 0], ["Cr", "1a", 0.2189, 0.4371, 0.6523], ["Cr", "1a", 0.7203, 0.4444, 0.1627], ["Ti", "1a", 0.5037, 0.0067, 0.5069], ["P", "1a", 0.102, 0.9402, 0.3344], ["P", "1a", 0.3265, 0.9405, 0.8319], ["P", "1a", 0.3935, 0.4976, 0.3352], ["P", "1a", 0.6131, 0.5067, 0.8287], ["P", "1a", 0.8381, 0.23, 0.3302], ["P", "1a", 0.8933, 0.2244, 0.8343], ["O", "1a", 0.0385, 0.4017, 0.485], ["O", "1a", 0.0409, 0.915, 0.1496], ["O", "1a", 0.0477, 0.3945, 0.8], ["O", "1a", 0.09, 0.1197, 0.4946], ["O", "1a", 0.1222, 0.8875, 0.8503], ["O", "1a", 0.237, 0.2822, 0.1553], ["O", "1a", 0.3057, 0.9837, 0.3603], ["O", "1a", 0.3357, 0.7475, 0.8009], ["O", "1a", 0.341, 0.9656, 0.6676], ["O", "1a", 0.386, 0.689, 0.3616], ["O", "1a", 0.3905, 0.4782, 0.5021], ["O", "1a", 0.4035, 0.4524, 0.7947], ["O", "1a", 0.4874, 0.1525, 0.0139], ["O", "1a", 0.5949, 0.5449, 0.3063], ["O", "1a", 0.623, 0.3257, 0.6685], ["O", "1a", 0.6684, 0.5301, 0.012], ["O", "1a", 0.6847, 0.0653, 0.3712], ["O", "1a", 0.7, 0.0454, 0.6759], ["O", "1a", 0.7597, 0.728, 0.8492], ["O", "1a", 0.7683, 0.3635, 0.3157], ["O", "1a", 0.8586, 0.0972, 0.1433], ["O", "1a", 0.8601, 0.3527, 0.0167], ["O", "1a", 0.9561, 0.7203, 0.3166], ["O", "1a", 0.9704, 0.0995, 0.8607]], "relaxed_in": "r²SCAN+U (U = 1 eV on Cr and 1.4 eV on Ti)", "starting_structure": "a calculated one from the Alexandria database"}, "ground_state": {"method": "r²SCAN+U", "program": "our DFT code", "energy_above_hull_meV_per_atom": 75, "magnetic_order": "ferromagnetic"}, "notes_on_the_results": {"notes": ["The basins leave out 3% of the cell, where the density is under 0.001 electrons per bohr³.", "The remaining notes are on the crystal's structure and ground state.", "The crystal's relaxation moved far from the starting structure.", "The crystal's relaxation began in space group R3 with 34 atoms in the primitive cell, and didn't keep that symmetry.", "In our tests on oxides of tetravalent or pentavalent Cr, so narrow a gap in r²SCAN with a U was typically a quarter of HSE06's. So it may be several times too narrow, though the only one that we could set against measurement was too wide."]}, "run_times": {"this_property": ["Our DFT code, r²SCAN+U single point with Bader charges (34 atoms, 5×5×5 k-mesh, spin-polarised): 4.2 min on 16 vCPUs (AMD EPYC)."]}}